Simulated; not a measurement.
{"formula": "Y4Al2O9", "space_group": "P2_1/c", "property": "vacancy", "of": {"defect": "Y vacancy", "charge": 0}, "method": {"name": "r²SCAN supercell, relaxed in a fixed cell", "program": "dft", "known_error": "In 25 pure metals the vacancy's energy was 0.3 eV from the measured one on average and up to 1.1 eV off, and five vacancies other than O's in compounds with a gap were 0.2 to 1.1 eV too low; no alloy or metallic compound was checked, and of magnetic compounds only two oxides, whose O vacancies were 0.3 and 0.9 eV too high."}, "notes": ["Only the neutral defect was calculated, though in a crystal with a gap a charged one may cost less.", "An element's sites are numbered in the order in which the structure lists them.", "The remaining notes are on the crystal's structure and ground state.", "The gap in r²SCAN is typically 20 to 30% too narrow, by our tests."], "structure": {"cell": {"a": 7.347, "b": 10.415, "c": 11.135, "beta": 108.35}, "sites": [["Y", "4e", 0.0852, 0.117, 0.4117], ["Y", "4e", 0.2321, 0.6118, 0.7131], ["Y", "4e", 0.2764, 0.0941, 0.8051], ["Y", "4e", 0.4092, 0.6326, 0.0587], ["Al", "4e", 0.0883, 0.6801, 0.3842], ["Al", "4e", 0.4551, 0.1748, 0.1243], ["O", "4e", 0.0258, 0.5244, 0.3293], ["O", "4e", 0.0332, 0.2286, 0.7477], ["O", "4e", 0.1134, 0.7366, 0.5366], ["O", "4e", 0.1891, 0.0033, 0.6064], ["O", "4e", 0.3185, 0.7228, 0.3824], ["O", "4e", 0.3218, 0.2366, 0.9779], ["O", "4e", 0.3334, 0.0002, 0.3911], ["O", "4e", 0.4329, 0.0104, 0.1414], ["O", "4e", 0.4759, 0.2418, 0.7659]], "relaxed_in": "r²SCAN", "starting_structure": "a calculated one from the Materials Project"}, "values": {"formation_energy_with_its_atom_put_in_its_element_eV": null, "element_as": null, "change_of_net_moment_muB": null}, "ground_state": {"method": "r²SCAN", "program": "dft", "energy_above_hull_meV_per_atom": 22, "magnetic_order": "none"}, "notes_on_the_results": {"notes": ["Its energy isn't settled. Of the 82 atoms over 5.0 Å away, it moves 1 by more than the 0.5 Å that is allowed. The largest such move is O's 1.26 Å, so the supercell may be too small for it, or the crystal unstable. In a supercell of 120 atoms that repeats every 11.2 Å, the calculation gave 14.08 eV for the vacancy on Y2, against hcp Y (space group P6_3/mmc, ferromagnetic in r²SCAN, unlike the real metal; the moments lower that metal by about 40 meV per Y atom). The cell's net moment changed by 1.00 μB. A lone vacancy's energy in this crystal may be very different, so nothing here counts as a value. A learned potential (PET-OMat) gave DFT its first guess. 12 further starting structures for DFT, on three of the sites, had a new bond between two of the vacancy's anions. Those gave no clearly lower form."]}, "run_times": {"this_property": ["The learned potential PET-OMat, relaxations of a supercell with a vacancy (119 atoms, 4 defect positions): 3.6 min on 16 vCPUs (Intel Xeon).", "r²SCAN relaxation in a fixed cell, 45 runs (5 k-points): from 60 s (119 atoms, 7 steps) to 6.5 min (119 atoms, spin-polarised, 20 steps) on 16 vCPUs (AMD EPYC), summing to 1.9 h.", "r²SCAN single point, 62 runs: from 11 s (60 atoms, 10 k-points) to 2.4 min (119 atoms, 12 k-points, spin-polarised) on 16 vCPUs (AMD EPYC), summing to 81 min.", "Together these used 53 vCPU-hours.", "Its runs, timed or not, include those on the perfect crystal, but not any shared ones behind its element's energy."]}}